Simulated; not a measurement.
{"property": "core-level binding energies and their shifts (XPS)", "surface": "bare InP(110)", "species": "SiMe2(NMe2)2 (bis(dimethylamino)dimethylsilane), adsorbed whole. 1 of its N is bonded to 1 In of the surface.", "structure_from": "r²SCAN+rVV10 in our DFT code relaxed it, after a search with a learned potential. It's the lowest structure found in which the adsorbate stays whole, and its reactions, which may lead lower, weren't searched for. In that functional it lies at -1.22 eV from the clean slab and the free adsorbate.", "series": ["Core levels after adsorption of SiMe2(NMe2)2 on the bare (110) faces of zinc-blende semiconductors, changing the compound"], "slab": "The slab was cut from the bulk crystal, with 5 atomic layers and a bare, relaxed back. The lowest 2 are held. Here its cell has 30 In, 30 P, Si, 6 C, 18 H and 2 N in all, on 1.47 nm², which makes 0.68 of the added species per nm².", "definition": "A binding energy is the energy that takes one electron out of that atom's core shell, with the other electrons relaxed and the nuclei held, as in the main line of an X-ray photoelectron spectrum (XPS). It counts from the clean face's vacuum level, with the substrate's own lines held where they are on the clean face, as spectra are aligned in practice. A measured spectrum counts from the sample's Fermi level, and so lies several eV lower, so it's the distances between the lines here, the substrate's included, that compare with one. A shift is this line less the other, so that a positive one is a higher binding energy. Its initial-state part is the change in the depth of the shell's Kohn–Sham level without a hole, and its final-state part is the rest, which is negative where the hole is better screened. Satellites, multiplets and vibrations are left out.", "method": "Plane-wave PAW DFT in VASP 6.6.1, in r²SCAN, HSE06 and PBEsol, all on that one structure, with a cutoff of 450 eV, real-space projectors, Gaussian smearing of 0.05 eV, a shifted 2×2 mesh, and the Coulomb kernel cut off across the vacuum. The PAW files are In_d, P_GW, Si_GW, C, H and N_GW. Each energy is the difference of two self-consistent total energies, with and without the hole (ΔSCF). The hole is spherical and has no spin, and the rest of the core is frozen. The runs have no spin. The electron leaves the slab. Our own classical correction turns the thin slab, with a hole in every cell, into a thick solid with one hole. It treats the hole as a charge in a layered dielectric (after Komsa and Pasquarello, Phys. Rev. Lett. 110, 095505, 2013), whose permittivity is the slab's own answer to a field in r²SCAN. With a hole the bands' fillings are held, with few or no empty bands, so VASP's warnings of too few bands and of their order are expected. The energy is minimised until a step gains under 3 meV, or for at most 16 steps (twice, if those still gain over 30), in PBEsol from the ground state's orbitals, and then in each other functional from the last one's. That aims at the state which grows out of the ground state, though where the hole pulls an empty level down, electrons can drift into it. HSE06 took one point of that mesh, plus r²SCAN's change from there to the whole mesh. Charges are Bader's, from critic2, and count the hole's own. They're only a rough guide to a shift, since a hole makes its atom's basin swell, and the border between two atoms of one element moves easily. So a species' gain of Bader electrons overstates what the hole draws from the slab, most of all where its atom is bonded to the surface. A bond here is a distance within about 0.4 Å of the sum of two covalent radii.", "scale": "The calculation gives only differences, so each functional is made to match one measured line of each element, which no shift depends on: Si 2p3/2 at 107.1 eV in SiH4 gas (our estimate from the 107.3 eV that Ozaki et al., 2016 give for Si 2p, which we take for the doublet's centre); N 1s at 405.52 eV in NH3 gas (as given by Jana and Herbert, 2023); C 1s at 290.84 eV in CH4 gas (as given by Wang and Chong, 2025); In 3d5/2 at 443.9 eV from the Fermi level in indium (as given by the X-Ray Data Booklet), with HSE06 made to match r²SCAN on InMe3 gas instead; P 2p3/2 at 137.04 eV in PH3 gas (our estimate from the 136.87 eV of Perry et al., 1974, on a later calibration). ", "known_errors": "Our lab check was on bare and ended faces of Si, Ge, diamond and SiC, small organic molecules on Si and Ge, and bare III–V faces. r²SCAN missed 31 measured shifts between two lines of one element in one sample by 0.12 eV on average, or 25% of their mean size (HSE06 by 0.12 eV and PBEsol by 0.14 eV), and by 0.6 at most, and had the right sign in 24 of the 25 of 0.2 eV or more. It missed 6 distances between lines of unlike elements by 0.17 eV on average, or 0.06% (HSE06 by 0.16 eV and PBEsol by 0.24 eV), and by 0.3 at most. In a change of those from one species or surface to another it missed by 0.23 eV, or 25% of the changes' mean size. That met our own marks. It had no case like this one, with such a species on this sort of substrate, so these values' errors may be larger. The scale of In is set in a metallic crystal, and carries over to other materials less well. On such scales r²SCAN's binding energies of gases were off from measurements by -0.1 to +0.1 eV for Sn, -1.2 to -0.3 eV for Ti, -1.1 to -0.3 eV for Cr, +0.3 to +0.4 eV for Fe and +0.2 to +0.9 eV for Co (at most 0.3%), and no other element was tested. A distance between such a line and another element's has that error too, and shifts between like compounds should be surer. On the molecules by which we chose the PAW files, r²SCAN's shifts differed on average from those of all-electron PySCF, whose whole core relaxes, by 0.18 eV for Si (7%; 6 molecules; 0.11 eV in the final-state part alone), 0.04 eV for N (1%; 8 molecules; 0.02 eV in the final-state part alone), 0.05 eV for C (1%; 10 molecules; 0.03 eV in the final-state part alone), 0.04 eV for In (2%; 3 molecules; 0.08 eV in the final-state part alone) and 0.25 eV for P (7%; 6 molecules; 0.10 eV in the final-state part alone). In tests on a few insulators and semiconductors, a line moved by 0.03 eV on average and 0.16 at most with the holes twice as far apart, at the same coverage (21 holes, in PBEsol); by 0.03 eV on average and 0.10 at most with a thicker slab (9 holes, in PBEsol); by 0.01 eV on average and 0.08 at most with a finer k-mesh (15 holes, in PBEsol); by 0.03 eV on average and 0.13 at most with a cutoff of 600 eV and exact projectors (9 holes, in r²SCAN). Between our thin slabs of one compound, the distance of the substrate's own lines from each other varies by up to about 0.4 eV (0.7 in SrTiO₃). No shift of a surface species from a free molecule was checked against measurements, and such a one also has the error of the face's vacuum level. The lines are for this coverage, and include the field of the species in the other cells. In three PBEsol tests outside metals, a quarter of the coverage moved a line by 0.14 to 0.37 eV, or 14 to 27% of the species' change to the vacuum level. A line also depends on its structure: bonds 0.02 Å shorter moved one molecule's Hf 4f by 0.22 eV.", "substrate": {"about": "Its own lines are of a hole on one atom near the clean slab's middle, which is only 4 Å under its outermost atoms, moved by their initial-state shifts to the mean of that element's atoms there.", "binding_energy_eV": {"In 3d5/2": {"r²SCAN": 449.21, "HSE06": 449.18, "PBEsol": 449.12}, "P 2p3/2": {"r²SCAN": 133.32, "HSE06": 133.34, "PBEsol": 133.51}}, "electronic_permittivity_in_the_slab's_middle_in_r²SCAN": 9.9, "change_of_the_vacuum_level_from_the_clean_face's_in_r²SCAN_eV": -0.88}, "lines": [{"line": "Si 2p3/2", "atom": "Si1", "which_is": "Si in SiMe2(NMe2)2, bonded to 2 N and 2 C", "atoms_like_it_with_itself": 1, "bond_lengths_ang": {"N": [1.7, 1.83], "C": [1.86, 1.87]}, "height_over_the_clean_face's_outermost_heavy_atom_ang": 3.3, "binding_energy_eV": {"r²SCAN": 106.26, "HSE06": 106.27, "PBEsol": 106.17}, "shifts": [{"from": "free SiMe2(NMe2)2's Si bonded to 2 N and 2 C", "eV": {"r²SCAN": 0.32, "HSE06": 0.3, "PBEsol": 0.27}, "initial-state_part_in_r²SCAN_eV": 1.53, "final-state_part_in_r²SCAN_eV": -1.21}], "in_r²SCAN": {"bader_charge_without_and_with_the_hole_e": [2.93, 2.37], "species'_gain_of_bader_electrons_with_the_hole": 0.14, "correction_for_the_hole's_images_already_included_eV": 2.7}}, {"line": "N 1s", "atom": "N2", "which_is": "N in SiMe2(NMe2)2, bonded to 2 C and Si, and to In of the surface", "atoms_like_it_with_itself": 1, "bond_lengths_ang": {"C": [1.48, 1.48], "Si": [1.83], "surface In": [2.38]}, "height_over_the_clean_face's_outermost_heavy_atom_ang": 1.8, "binding_energy_eV": {"r²SCAN": 404.06, "HSE06": 404.1, "PBEsol": 404.15}, "shifts": [{"from": "free SiMe2(NMe2)2's N bonded to 2 C and Si", "eV": {"r²SCAN": 0.41, "HSE06": 0.42, "PBEsol": 0.34}, "initial-state_part_in_r²SCAN_eV": 2.37, "final-state_part_in_r²SCAN_eV": -1.96}], "in_r²SCAN": {"bader_charge_without_and_with_the_hole_e": [-1.47, -1.31], "species'_gain_of_bader_electrons_with_the_hole": 0.22, "correction_for_the_hole's_images_already_included_eV": 2.45}}, {"line": "C 1s", "atom": "C3", "which_is": "C in SiMe2(NMe2)2, bonded to 3 H and N", "atoms_like_it_with_itself": 4, "bond_lengths_ang": {"H": [1.09, 1.1, 1.1], "N": [1.45]}, "height_over_the_clean_face's_outermost_heavy_atom_ang": 3.7, "binding_energy_eV": {"r²SCAN": 290.89, "HSE06": 290.88, "PBEsol": 290.83}, "shifts": [{"from": "free SiMe2(NMe2)2's C bonded to 3 H and N", "eV": {"r²SCAN": -0.14, "HSE06": -0.17, "PBEsol": -0.19}, "initial-state_part_in_r²SCAN_eV": 0.99, "final-state_part_in_r²SCAN_eV": -1.13}], "in_r²SCAN": {"bader_charge_without_and_with_the_hole_e": [0.38, -0.75], "species'_gain_of_bader_electrons_with_the_hole": 0.11, "range_of_the_like_atoms'_initial-state_shifts_from_this_one_eV": [-0.11, 0.36], "correction_for_the_hole's_images_already_included_eV": 2.75}}, {"line": "N 1s", "atom": "N4", "which_is": "N in SiMe2(NMe2)2, bonded to 2 C and Si", "atoms_like_it_with_itself": 1, "bond_lengths_ang": {"C": [1.45, 1.45], "Si": [1.7]}, "height_over_the_clean_face's_outermost_heavy_atom_ang": 3.3, "binding_energy_eV": {"r²SCAN": 403.72, "HSE06": 403.72, "PBEsol": 403.82}, "shifts": [{"from": "free SiMe2(NMe2)2's N bonded to 2 C and Si", "eV": {"r²SCAN": 0.06, "HSE06": 0.04, "PBEsol": 0.01}, "initial-state_part_in_r²SCAN_eV": 1.29, "final-state_part_in_r²SCAN_eV": -1.23}], "in_r²SCAN": {"bader_charge_without_and_with_the_hole_e": [-1.58, -1.34], "species'_gain_of_bader_electrons_with_the_hole": 0.11, "correction_for_the_hole's_images_already_included_eV": 2.68}}, {"line": "C 1s", "atom": "C5", "which_is": "C in SiMe2(NMe2)2, bonded to 3 H and Si", "atoms_like_it_with_itself": 2, "bond_lengths_ang": {"H": [1.09, 1.09, 1.09], "Si": [1.86]}, "height_over_the_clean_face's_outermost_heavy_atom_ang": 3.4, "binding_energy_eV": {"r²SCAN": 289.47, "HSE06": 289.47, "PBEsol": 289.48}, "shifts": [{"from": "free SiMe2(NMe2)2's C bonded to 3 H and Si", "eV": {"r²SCAN": -0.1, "HSE06": -0.12, "PBEsol": -0.15}, "initial-state_part_in_r²SCAN_eV": 1.13, "final-state_part_in_r²SCAN_eV": -1.23}], "in_r²SCAN": {"bader_charge_without_and_with_the_hole_e": [-0.72, -1.41], "species'_gain_of_bader_electrons_with_the_hole": 0.13, "range_of_the_like_atoms'_initial-state_shifts_from_this_one_eV": [0.0, 0.14], "correction_for_the_hole's_images_already_included_eV": 2.7}}, {"line": "In 3d5/2", "atom": "In6", "which_is": "surface In bonded to 3 P, and to N of the species", "atoms_like_it_with_itself": 1, "bond_lengths_ang": {"P": [2.53, 2.54, 2.61], "species N": [2.38]}, "height_over_the_clean_face's_outermost_heavy_atom_ang": -0.3, "binding_energy_eV": {"r²SCAN": 449.26, "HSE06": 449.24, "PBEsol": 449.14}, "shifts": [{"from": "the substrate's own line", "eV": {"r²SCAN": 0.05, "HSE06": 0.06, "PBEsol": 0.03}, "initial-state_part_in_r²SCAN_eV": -0.15, "final-state_part_in_r²SCAN_eV": 0.2}], "in_r²SCAN": {"bader_charge_without_and_with_the_hole_e": [1.0, 1.16], "correction_for_the_hole's_images_already_included_eV": 2.15}}], "agreement_of_the_functionals": {"shifts_whose_sign_they_agree_on": 4, "shifts_whose_sign_they_disagree_on": 0, "other_shifts_within_0.1_eV_of_zero_in_one_or_more": 2, "their_mean_span": "0.05 eV, or 29% of the shifts' mean size"}, "clean_face's_top_atoms'_binding_energies_in_r²SCAN_eV": ["In bonded to 3 P, 0.7 Å deep: 449.51"], "structure": {"about": "In Å, with z along the outward normal. The atoms with lines are numbered, and the rest of the species and the slab's nearest atoms follow.", "cell_ang": [[12.486, 0.0, 0.0], [0.0, 11.772, 0.0], [0.0, 0.0, 25.0]], "atoms": ["Si1 0.00 0.00 0.00", "N2 -0.42 -0.99 -1.48", "C3 -2.07 1.83 0.40", "N4 -0.71 1.55 -0.04", "C5 1.85 0.11 0.10", "In6 -0.18 0.11 -3.57", "H 2.12 0.75 0.94", "H 2.28 -0.88 0.30", "H 2.31 0.51 -0.79", "C -0.65 -0.96 1.46", "H -0.26 -1.98 1.47", "H -1.74 -1.03 1.52", "H -0.30 -0.48 2.38", "C 0.43 -2.19 -1.62", "C -1.84 -1.41 -1.40", "H 0.07 -2.80 -2.45", "H 1.46 -1.91 -1.82", "H 0.39 -2.83 -0.72", "H -2.15 -1.87 -2.35", "H -2.47 -0.54 -1.21", "H -1.99 -2.15 -0.62", "C -0.05 2.73 -0.55", "H 0.98 2.52 -0.84", "H -0.03 3.52 0.22", "H -0.57 3.13 -1.43", "H -2.55 0.94 0.80", "H -2.68 2.20 -0.43", "H -2.07 2.60 1.19", "P -2.29 1.49 -3.35", "P 1.98 1.41 -3.34", "P -0.13 -1.71 -5.44", "P 1.99 -4.66 -3.32", "P -2.19 -4.64 -3.32", "In -4.31 0.16 -3.98", "In -0.10 -5.87 -3.98", "In -2.17 -3.26 -5.50", "In 1.91 -3.26 -5.48"]}, "run_times": ["the ground state of a slab in VASP, in PBEsol and then r²SCAN, with its answer to a field (87 atoms): 1,128 s on 16 vCPUs (AMD EPYC).", "the ground state of a slab in VASP, in PBEsol and then r²SCAN and then HSE06 (87 atoms): 1,645 s on 16 vCPUs (AMD EPYC).", "a core hole of a slab in VASP, in PBEsol and then r²SCAN, 6 runs (87 atoms): 487 to 904 s each on 16 vCPUs (AMD EPYC, Intel Xeon).", "a core hole of a slab in VASP, in PBEsol and then r²SCAN and then HSE06, 6 runs (87 atoms): 1,057 to 1,474 s each on 16 vCPUs (AMD EPYC, Intel Xeon)."]}